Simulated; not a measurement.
{"material": "amorphous Ge₁₅Te₅₀Se₃₅", "nominal_atomic_percent": {"Ge": 15.0, "Se": 35.0, "Te": 50.0}, "how_its_cells_were_made": "A learned potential (a NEP) cooled 6 melts of about 100 atoms (starting temperature 1200 K) at 0.7 K/ps, under 0.3 GPa, and another, PET-MAD, annealed them. VASP, in r²SCAN+rVV10 without spin, then relaxed each glass's atoms and volume at 0 K. The melts were cooled under a load, which was chosen to bring six trial glasses near their measured densities. So fast a quench leaves more disorder than a real glass has, and the composition may really crystallise or unmix.", "cell": "Number 3 of 5. One cell's values scatter about the glass's.", "atoms_in_the_cell": {"Ge": 15, "Se": 35, "Te": 50}, "structure": {"method": "A learned potential's quench, last relaxed in r²SCAN+rVV10 by our DFT code.", "cubic_cell_side_angstrom": 14.913, "positions_angstrom": {"Ge": [[3.93, 13.67, 1.87], [12.64, 2.4, 1.91], [6.61, 13.41, 4.19], [6.99, 7.73, 7.26], [0.96, 0.66, 2.94], [0.98, 12.66, 3.82], [9.74, 7.85, 9.83], [2.47, 1.3, 10.26], [9.66, 4.76, 11.75], [6.7, 0.98, 6.09], [6.71, 6.17, 10.67], [0.61, 3.89, 8.48], [3.54, 4.82, 10.01], [11.72, 4.48, 14.08], [12.9, 8.95, 13.98]], "Se": [[5.31, 9.14, 8.21], [1.39, 5.18, 6.69], [0.07, 13.64, 1.81], [14.0, 5.08, 13.7], [6.38, 3.12, 5.14], [9.11, 8.78, 7.72], [11.3, 4.31, 1.49], [3.36, 12.88, 14.62], [11.55, 0.86, 3.4], [10.25, 5.53, 9.57], [8.46, 14.71, 4.97], [1.24, 4.97, 10.52], [3.22, 1.04, 2.24], [6.78, 1.19, 8.43], [13.15, 4.01, 8.56], [11.6, 11.12, 6.88], [1.01, 14.66, 5.13], [4.48, 6.55, 11.33], [5.19, 9.52, 13.42], [6.85, 5.57, 8.35], [4.31, 2.71, 10.84], [4.92, 14.41, 5.52], [6.67, 13.41, 12.94], [3.29, 12.04, 3.48], [11.7, 9.12, 10.24], [10.32, 4.41, 4.4], [10.18, 6.25, 13.54], [9.69, 2.85, 6.75], [13.07, 1.28, 14.81], [10.94, 2.89, 12.44], [6.29, 13.85, 1.86], [1.58, 1.74, 8.11], [9.25, 0.41, 0.53], [7.91, 8.1, 11.37], [7.37, 4.2, 11.83]], "Te": [[7.18, 6.92, 4.76], [14.83, 12.49, 7.88], [11.97, 2.48, 5.57], [2.73, 5.03, 1.03], [10.52, 11.74, 2.6], [11.52, 14.19, 0.83], [0.9, 8.32, 8.02], [12.48, 13.3, 10.48], [14.75, 10.4, 4.6], [3.95, 5.27, 7.45], [14.85, 3.06, 3.07], [1.9, 1.55, 14.33], [0.41, 1.59, 11.97], [7.59, 2.52, 2.93], [13.4, 6.96, 12.06], [2.6, 13.2, 7.8], [5.94, 10.09, 2.08], [14.8, 7.61, 1.32], [10.16, 13.07, 8.1], [8.21, 12.0, 9.79], [9.36, 1.4, 8.95], [0.29, 10.46, 9.72], [12.63, 1.62, 9.46], [7.05, 4.65, 1.34], [2.23, 9.01, 1.68], [6.83, 10.84, 4.61], [12.73, 0.15, 7.07], [10.36, 6.42, 5.97], [11.36, 8.16, 3.78], [4.67, 7.47, 3.69], [13.87, 7.12, 4.51], [3.94, 7.64, 14.77], [14.7, 13.74, 12.21], [12.76, 9.93, 1.73], [3.49, 10.35, 11.69], [4.32, 0.04, 13.5], [10.62, 9.97, 12.66], [9.06, 10.98, 0.06], [10.37, 12.88, 12.25], [0.01, 10.54, 13.43], [1.36, 8.52, 12.07], [8.01, 8.63, 1.03], [12.21, 12.55, 4.87], [4.92, 3.73, 14.8], [3.38, 13.8, 10.35], [8.32, 0.35, 13.0], [12.98, 7.31, 7.19], [3.15, 5.08, 3.73], [6.18, 11.54, 7.93], [2.19, 9.31, 5.79]]}}, "density": {"method": "The volume that VASP's r²SCAN+rVV10 gave after the learned potential's quench.", "known_error": "It was about 4% under the measured density in 32 chalcogenide glasses and films.", "g_per_cm3": 5.12}, "thermal_conductivity": {"method": "Calculated by the harmonic theory of Allen and Feldman, in r²SCAN+rVV10 without spin, by our plane-wave PAW DFT code. That relaxed the cell's atoms again at its volume, to 0.003 eV/Å, and found its force constants by perturbation theory, at 300 eV and Γ. They were interpolated to 4×4×4 wavevectors. The long-ranged forces of the Born charges are left out in this cell, where the filled and empty levels at that k-point, which may be a defect's, lie within 0.5 eV, and the levels there are smeared by 0.05 eV. A mode's diffusivity sums its couplings to the others by the heat flux, and we gave that sum's delta function a Gaussian's standard deviation of 0.31 meV, which is four spacings of the lower half of the modes. The modes have Bose–Einstein statistics, and the structure is frozen at every temperature. Anharmonicity, the long free paths of sound waves, any electrons' heat and a film's interfaces are left out.", "known_error": "It usually reads low, and it failed its check on changes. For about 35 chalcogenide glasses and films at room temperature, it gave a median of about 0.75 of the measured value, and 0.6 to 1.15 for eight in ten. Most bulk selenides read about 0.7, as did Ge₂Sb₂Te₅, the best-measured film, while one laboratory's films and two Te-rich glasses mostly read high. It followed the changes among bulk Ge–Ga–Se glasses, but among like tellurides it did worse than assuming none. Other temperatures are unchecked, and many such glasses soften or crystallise below 600 K.", "at_300_k_w_per_m_k": 0.127, "along_x_y_and_z_at_300_k_w_per_m_k": [0.133, 0.117, 0.133], "by_temperature_w_per_m_k": {"100 K": 0.12, "150 K": 0.124, "200 K": 0.126, "250 K": 0.127, "300 K": 0.127, "400 K": 0.128, "500 K": 0.128, "600 K": 0.128}}, "notes_on_the_results": {"remarks": ["One melt gave no relaxation. The relaxation stalled."]}, "run_times": ["r²SCAN+rVV10 relaxation, perturbation theory and Allen–Feldman sums in our DFT code (100 atoms): 3,155 s on 16 vCPUs (AMD EPYC)."]}